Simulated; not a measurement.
{"formula": "K2AgSnF8", "space_group": "P-1", "property": "band gap", "method": {"name": "HSE06, without phonons or spin–orbit coupling, but for the values that name the coupling", "program": "dft", "known_error": "We have no test on such magnets, and in our tests on 44 magnetic insulators of 3d metals HSE06 missed the measured gap by 0.7 eV on average."}, "notes": ["Whether the gap is direct is judged in the zone of the magnetic cell, which is twice as large as the crystal's primitive cell and folds its bands.", "That is with the moments along c, and is only an estimate, since a magnet's band edges may be other states in the two methods.", "The remaining notes are on the crystal's structure and ground state.", "r²SCAN can choose the wrong magnetic order, or give one to a crystal that really has none."], "caution": "The crystal's structure or ground state is in some doubt; see the notes after the results.", "values": {"band_gap_eV": 3.02, "gap_type": "indirect", "least_direct_gap_eV": 3.05, "band_gap_with_spin_orbit_eV": 3.0, "sizes_of_the_largest_moments_within_atomic_spheres_μB": {"Ag": 0.57, "F": 0.11}}, "structure": {"cell": {"a": 4.917, "b": 5.734, "c": 7.448, "alpha": 86.91, "beta": 90.06, "gamma": 86.24}, "sites": [["K", "2i", 0.4292, 0.503, 0.7412], ["Ag", "1a", 0, 0, 0], ["Sn", "1b", 0, 0, 0.5], ["F", "2i", 0.1256, 0.2642, 0.3501], ["F", "2i", 0.1431, 0.1187, 0.7309], ["F", "2i", 0.2923, 0.7402, 0.0124], ["F", "2i", 0.3358, 0.8072, 0.4649]], "relaxed_in": "r²SCAN", "starting_structure": "a calculated one from the Alexandria database"}, "ground_state": {"method": "r²SCAN", "program": "dft", "energy_above_hull_meV_per_atom": 62, "band_gap_eV": 1.31, "band_gap_with_spin_orbit_eV": 1.29, "magnetic_order": "antiferromagnetic", "kind_of_order_is_decided_in_this_method": false}, "notes_on_the_results": {"notes": ["The gap with spin–orbit coupling is HSE06's, less the 0.02 eV that the coupling takes from the gap in r²SCAN on this structure.", "The remaining notes are on the crystal's structure and ground state.", "The magnetic order is undecided, since the lowest states are too close to rank with confidence.", "The gap depends on the order: in r²SCAN and on the same k-points, another state, with a net moment of 1.0 μB per formula unit, has a gap that is 0.08 eV narrower."]}, "run_times": {"this_property": ["HSE06 single point with band energies (24 atoms, 20 k-points, bands at 7 k-points, spin-polarised): 85 s on 16 vCPUs (Intel Xeon)."]}}